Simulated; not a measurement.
{"formula": "WNi2", "space_group": "Immm", "property": "plasma frequency and Fermi velocity", "method": {"name": "r²SCAN", "program": "The DFT code and BoltzTraP2 26.3.1", "known_error": "In our tests on 28 metals, its plasma frequencies missed the measured ones by 13% in the median and were mostly too high, most of all in the magnets Fe and FeSn, at 1.7 and 2.6 times the measured."}, "notes": ["BoltzTraP2 interpolated the bands from 903 irreducible k-points. The sums over the Fermi surface are at 300 K, without spin–orbit coupling. The plasma frequency is Drude's, unscreened. All electrons are taken to have one mean free path λ, which isn't calculated. Correlations that make electrons heavier are left out."], "structure": {"cell": {"a": 2.634, "b": 3.605, "c": 7.652}, "sites": [["W", "2a", 0, 0, 0], ["Ni", "4i", 0, 0, 0.3308]], "relaxed_in": "r²SCAN", "starting_structure": "a calculated one, made by putting other elements into a structure from the Materials Project or the Crystallography Open Database and relaxing it with the learned potential PET-OMat"}, "values": {"plasma_frequency_eV": 5.32, "rms_fermi_velocity_1e5_m_per_s": 4.7, "resistivity_times_mean_free_path_1e-16_ohm_m2": 9.07, "lowest_plasma_frequency_eV": 3.69, "highest_plasma_frequency_eV": 6.98, "resistivity_times_mean_free_path_along_best_axis_1e-16_ohm_m2": 5.77, "resistivity_times_mean_free_path_along_worst_axis_1e-16_ohm_m2": 16.7}, "ground_state": {"method": "r²SCAN", "program": "dft", "energy_above_hull_meV_per_atom": 24, "magnetic_order": "none"}, "notes_on_the_results": {"notes": ["The plasma frequency is 6.98 eV along a, 4.75 along b and 3.69 along c, with a root mean square of 5.32. On their own k-mesh, these sums have 0.59 states per eV and atom at the Fermi level.", "The resistivity times λ is 5.77 × 10⁻¹⁶ Ω m² along a, 10.3 along b and 16.7 along c, with a harmonic mean of 9.07."]}, "run_times": {"this_property": ["r²SCAN single point with band energies, 3 runs (3 atoms, 1,125 k-points): from 8 s (bands at 322 k-points) to 10 s (bands at 903 k-points) on 4 vCPUs (AMD EPYC), summing to 26 s.", "BoltzTraP2, band interpolation and Boltzmann transport, 2 runs (3 atoms, 4 bands): 8 s (322 irreducible k-points) and 9 s (903 irreducible k-points) on 4 vCPUs (AMD EPYC).", "Together these used 2.9 vCPU-minutes."]}}